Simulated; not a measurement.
{"material": "amorphous Hf₃₅Te₆₅ oxide", "family": "optical oxide films and glasses", "design": {"base": "Te", "second": "Hf", "second_percent": 35, "third": null, "third_percent": 0, "fourth": null, "fourth_percent": 0}, "nominal_atomic_percent": {"Hf": 11.67, "O": 66.67, "Te": 21.67}, "method": "One cell of this glass, which learned potentials quenched from the melt and DFT then relaxed. One cell's values scatter about the glass's. Springs kept the hot anions from pairing. So fast a quench leaves more disorder than a real glass has, and the composition may really crystallise or unmix. VASP then calculated the cells in r²SCAN+rVV10 at one k-point, without spin. A cell counts as relaxed if no force is over 0.15 eV/Å. A learned potential proposes how the ions follow a strain or a field, and directions in which it slides are pinned. That can leave one cell's modulus a fifth too high. The moduli are Voigt's averages, an upper bound. Neighbours are counted within 1.32 times the cation's usual distance to its three nearest anions, and their means are over the cations. The mean bond length averages each kind of bond's median. The formation energy is from the elements' crystals and molecules, whose runs had their own cutoff and k-meshes, with no correction. The electrons' responses are plain r²SCAN's. The spectrum is of independent electrons on a finer mesh, with the empty bands raised by HSE06's shift. Tauc's line is fitted where α is 30,000 to 200,000 per cm, and no gap is given where it ends well below the cells' lowest transitions. The index is at 633 nm, from ε∞ in a finite field, with that spectrum's dispersion.", "check_against_measurements": {"summary": "Against measurements on dense films and bulk glasses of oxides and oxynitrides, this method's mean error, and its root-mean-square error in a change, were: density 1% low and 5% (45 cases); Young's modulus 18% low and 21% (29 cases); index 1% high and 3% (34 cases); dielectric constant κ 3% low and 37% (76 cases); Tauc gap 13% low and 23% (31 cases, and 1 with no value). Over amorphous materials of all sorts, they were 1% high and 2% for 50 bond lengths, and 1% high and 13% for 53 coordination numbers. No formation energy or thermal conductivity was compared.", "properties": {"density": {"bar": "met", "least_change_taken_as_resolved": "12%"}, "Young's modulus": {"bar": "missed, with an error in a change of 21% (23% among films), against a bar of 11% and 64% for predicting no change", "least_change_taken_as_resolved": "26%"}, "refractive index": {"bar": "missed, with an error in a change of 4.1% among films, against a bar of 3.5% and 19% for predicting no change", "least_change_taken_as_resolved": "7%"}, "dielectric constant κ": {"bar": "missed, with an error in a change of 37% (45% among films), against a bar of 15% and 90% for predicting no change", "least_change_taken_as_resolved": "57%"}, "Tauc gap": {"bar": "missed, with an error in a change of 23%, against a bar of 9% and 39% for predicting no change", "least_change_taken_as_resolved": "26%"}, "mean bond length": {"bar": "missed, with an error in a change of 2.7% among films, against a bar of 2% and 22% for predicting no change", "least_change_taken_as_resolved": "4%"}, "mean coordination number": {"bar": "missed, with an error in a change of 13% (15% among films), against a bar of 10% and 69% for predicting no change", "least_change_taken_as_resolved": "17%"}}}, "atoms_in_the_cell": {"Hf": 12, "O": 68, "Te": 22}, "density_g_per_cm3": 6.823, "youngs_modulus_gpa": 66.501, "mean_coordination": 4.794, "mean_bond_length_angstrom": 2.035, "formation_energy_ev_per_atom": -2.032, "bulk_modulus_gpa": 42.081, "shear_modulus_gpa": 26.888, "failures": [], "structure_from_the_learned_potential": {"cubic_cell_side_angstrom": 11.301, "positions_angstrom": {"Hf": [[1.388, 4.619, 5.268], [1.036, 9.873, 9.901], [6.879, 0.746, 10.006], [2.841, 2.038, 6.771], [10.119, 4.869, 7.18], [9.804, 2.974, 4.376], [3.231, 1.643, 3.386], [4.058, 10.476, 8.817], [4.634, 10.725, 5.54], [7.228, 6.532, 2.187], [4.455, 5.023, 1.181], [1.902, 10.122, 4.047]], "O": [[9.38, 9.451, 6.246], [5.059, 1.614, 4.572], [5.329, 5.611, 5.661], [2.962, 2.586, 8.911], [8.859, 3.528, 8.331], [1.12, 1.127, 7.287], [2.533, 2.962, 4.896], [6.716, 11.196, 6.051], [4.16, 0.556, 7.276], [4.002, 8.821, 10.04], [1.581, 6.882, 8.514], [2.354, 8.397, 3.055], [2.378, 5.14, 1.76], [8.057, 7.235, 0.295], [7.568, 2.59, 3.618], [6.67, 4.818, 7.728], [2.405, 4.388, 7.097], [9.74, 7.903, 2.234], [9.656, 6.094, 9.014], [5.311, 6.131, 3.027], [11.038, 11.143, 10.81], [5.876, 9.155, 4.731], [6.502, 2.709, 9.612], [1.748, 9.129, 0.328], [6.742, 0.006, 0.528], [8.527, 8.773, 8.818], [4.146, 3.473, 11.269], [7.641, 7.332, 4.266], [1.906, 0.27, 2.626], [2.303, 9.374, 8.191], [6.539, 11.156, 3.09], [11.014, 10.272, 8.293], [1.797, 2.602, 2.132], [0.717, 10.055, 5.717], [3.745, 7.187, 1.041], [11.058, 1.364, 4.095], [6.266, 10.236, 9.149], [9.02, 0.217, 2.373], [7.126, 8.734, 2.17], [8.111, 0.703, 8.294], [2.781, 0.529, 5.153], [6.103, 7.464, 8.836], [9.686, 2.78, 2.237], [0.209, 5.967, 6.21], [10.492, 8.072, 10.829], [2.777, 5.851, 4.439], [4.45, 1.152, 1.639], [6.448, 5.132, 1.03], [4.027, 10.695, 3.479], [11.049, 3.432, 5.96], [2.381, 11.235, 9.783], [0.153, 4.369, 3.573], [0.763, 5.814, 10.72], [11.27, 10.086, 3.1], [0.143, 2.614, 11.046], [3.122, 9.219, 5.492], [4.72, 3.235, 6.67], [8.678, 5.423, 2.924], [4.654, 5.872, 10.403], [4.614, 3.483, 2.831], [3.643, 7.02, 6.762], [4.767, 0.789, 10.064], [8.95, 4.706, 5.338], [8.898, 1.72, 5.75], [9.0, 6.76, 6.674], [8.766, 1.472, 10.88], [0.199, 4.234, 8.574], [4.887, 9.437, 7.236]], "Te": [[5.277, 7.624, 10.657], [9.012, 8.827, 0.82], [0.788, 4.093, 1.73], [5.828, 3.317, 4.298], [9.918, 8.278, 7.59], [7.349, 1.525, 6.774], [1.813, 5.042, 9.014], [2.042, 8.046, 6.844], [8.106, 1.769, 1.793], [4.689, 4.972, 7.393], [11.207, 0.515, 2.37], [10.495, 1.489, 9.954], [10.991, 0.014, 6.64], [4.315, 6.935, 4.595], [7.475, 4.29, 9.361], [6.75, 8.93, 7.755], [10.19, 6.149, 10.805], [7.501, 9.587, 3.925], [9.325, 6.442, 4.497], [3.242, 1.907, 10.655], [1.899, 7.589, 1.419], [5.178, 10.726, 1.775]]}}, "structure_relaxed_by_dft": {"cubic_cell_side_angstrom": 11.369, "positions_angstrom": {"Hf": [[1.418, 4.651, 5.289], [1.114, 9.94, 9.959], [6.953, 0.742, 10.088], [2.879, 2.035, 6.801], [10.209, 4.933, 7.202], [9.901, 2.958, 4.451], [3.234, 1.651, 3.399], [4.13, 10.56, 8.874], [4.69, 10.796, 5.569], [7.231, 6.594, 2.19], [4.431, 5.061, 1.162], [1.929, 10.189, 4.111]], "O": [[9.448, 9.527, 6.3], [5.065, 1.642, 4.574], [5.305, 5.62, 5.701], [3.033, 2.585, 8.938], [8.888, 3.61, 8.303], [1.152, 1.146, 7.347], [2.552, 2.982, 4.931], [6.748, 11.31, 6.085], [4.178, 0.541, 7.303], [4.063, 8.934, 10.142], [1.633, 6.916, 8.549], [2.381, 8.493, 3.063], [2.371, 5.096, 1.748], [8.067, 7.271, 0.282], [7.542, 2.586, 3.629], [6.648, 4.826, 7.795], [2.417, 4.426, 7.135], [9.699, 8.045, 2.219], [9.747, 6.167, 9.03], [5.32, 6.147, 3.076], [11.183, 11.202, 10.888], [5.923, 9.225, 4.789], [6.628, 2.728, 9.702], [1.735, 9.11, 0.319], [6.716, 11.329, 0.525], [8.582, 8.804, 8.852], [4.18, 3.509, 11.3], [7.682, 7.357, 4.288], [1.906, 0.259, 2.669], [2.371, 9.416, 8.26], [6.561, 11.183, 3.091], [11.15, 10.354, 8.371], [1.766, 2.587, 2.166], [0.764, 10.162, 5.805], [3.715, 7.206, 1.091], [11.156, 1.364, 4.128], [6.337, 10.298, 9.203], [9.068, 0.198, 2.458], [7.035, 8.747, 2.215], [8.128, 0.717, 8.327], [2.815, 0.547, 5.182], [6.127, 7.547, 8.906], [9.709, 2.764, 2.325], [0.25, 5.997, 6.239], [10.512, 8.087, 10.9], [2.793, 5.912, 4.451], [4.463, 1.139, 1.668], [6.412, 5.24, 1.012], [4.05, 10.771, 3.523], [11.139, 3.462, 5.994], [2.456, 11.3, 9.866], [0.181, 4.389, 3.591], [0.76, 5.885, 10.766], [11.368, 10.142, 3.187], [0.072, 2.629, 11.121], [3.161, 9.293, 5.556], [4.726, 3.244, 6.705], [8.712, 5.492, 2.902], [4.584, 5.965, 10.451], [4.622, 3.494, 2.819], [3.677, 7.08, 6.794], [4.838, 0.836, 10.091], [9.051, 4.753, 5.322], [8.93, 1.741, 5.777], [9.092, 6.805, 6.675], [8.845, 1.343, 10.957], [0.205, 4.309, 8.61], [4.954, 9.515, 7.296]], "Te": [[5.293, 7.672, 10.707], [9.038, 8.852, 0.718], [0.783, 4.08, 1.756], [5.832, 3.331, 4.275], [9.961, 8.321, 7.607], [7.39, 1.549, 6.813], [1.822, 5.093, 9.059], [2.102, 8.112, 6.895], [8.161, 1.732, 1.872], [4.682, 4.973, 7.423], [11.288, 0.481, 2.432], [10.559, 1.442, 10.05], [11.1, 0.023, 6.736], [4.348, 6.959, 4.625], [7.53, 4.327, 9.38], [6.793, 8.989, 7.818], [10.264, 6.154, 10.819], [7.514, 9.6, 3.904], [9.368, 6.475, 4.471], [3.305, 1.936, 10.681], [1.902, 7.633, 1.472], [5.187, 10.782, 1.789]]}}, "run_times": ["melt and quench on the learned potential PET-MAD-S 1.6 (with VASP's single points, to correct its pressure), 6 runs (99 to 102 atoms): 7,448 to 8,954 s each on 4 vCPUs (AMD EPYC).", "r²SCAN+rVV10 relaxation in VASP, 6 runs (99 to 102 atoms): 365 to 1,211 s each on 16 vCPUs (AMD EPYC, Intel Xeon).", "r²SCAN response to a field in VASP, 4 runs (99 to 102 atoms): 797 to 2,673 s each on 16 vCPUs (AMD EPYC, Intel Xeon).", "r²SCAN+rVV10 force constants in VASP, 4 runs (99 to 102 atoms): 390 to 712 s each on 16 vCPUs (AMD EPYC, Intel Xeon).", "r²SCAN+rVV10 elastic constants in VASP, 6 runs (99 to 102 atoms): 799 to 1,484 s each on 16 vCPUs (AMD EPYC, Intel Xeon).", "HSE06 levels in VASP, 4 runs (99 to 102 atoms): 180 to 331 s each on 16 vCPUs (AMD EPYC, Intel Xeon).", "r²SCAN optical spectrum in VASP, 4 runs (99 to 102 atoms): 568 to 1,104 s each on 16 vCPUs (AMD EPYC)."]}